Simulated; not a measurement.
{"formula": "MgZnSe2", "space_group": "P-4m2", "property": "Bader charges", "method": {"name": "r²SCAN+rVV10, with Bader's analysis of the density", "program": "our DFT code", "known_error": "In our tests on over 100 crystals, our DFT code's and VASP's mean charges of an element differed by 0.01 e in the median, and by about 0.3 e at most, in perchlorates, where our DFT code's match a calculation with all the electrons."}, "notes": ["A Bader charge is not an oxidation state: in a salt it's usually smaller, and in an alloy it also counts how the atoms share the space.", "Our own script averages the atoms' charges, and gives any maximum of the density on a bond between two like atoms of a non-metal or metalloid to those atoms.", "The remaining notes are on the crystal's structure and ground state.", "The gap in r²SCAN+rVV10 is typically 20 to 30% too narrow, by our tests."], "caution": "The crystal's structure or ground state is in some doubt; see the notes after the results.", "structure": {"cell": {"a": 4.08, "c": 5.817}, "sites": [["Mg", "1a", 0, 0, 0], ["Zn", "1c", 0.5, 0.5, 0.5], ["Se", "2g", 0, 0.5, 0.2629]], "relaxed_in": "r²SCAN+rVV10", "starting_structure": "an ordered model of a disordered alloy, made by putting other elements into a structure from the Materials Project or the Crystallography Open Database and relaxing it with the learned potential PET-OMat"}, "values": {"mean_charges_e": {"Mg": 1.64, "Zn": 0.84, "Se": -1.24}, "mean_basin_volumes_Å3": {"Mg": 6.7, "Zn": 14.8, "Se": 37.7}}, "ground_state": {"method": "r²SCAN+rVV10", "program": "our DFT code", "energy_above_hull_meV_per_atom": 30, "magnetic_order": "none"}, "notes_on_the_results": {"notes": ["The remaining notes are on the crystal's structure and ground state.", "Another structure of this formula, one from Alexandria in space group Pna2_1, lies 6 meV per atom below the crystal."]}, "run_times": {"this_property": ["Our DFT code, r²SCAN+rVV10 single point with Bader charges (4 atoms, 392 k-points): 10 s on 4 vCPUs (AMD EPYC)."]}}